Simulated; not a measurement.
{"film": "amorphous In–Nb oxide (In:Nb = 5:1)", "defect": "one added H", "series": "Added H atoms in amorphous In–Nb oxide (In:Nb = 5:1), from site to site", "method": "Plane-wave PAW DFT in our DFT code, at the one k-point (¼, ¼, ¼) and at the film's own fixed lattice. r²SCAN found the structures, with the middle of a smooth cutoff at 330 eV in the searches and then at 540 eV. HSE06, DD-PBE0 and HISS are single points at those structures, at 510 eV. DD-PBE0 has 1/ε∞ = 0.242 of exact exchange, by the film's calculated ε∞, and HISS is a double range-separated hybrid. An even number of electrons was relaxed without spin, and then tested for a lower magnetic state in r²SCAN, but in the hybrids' single points only at saddles with a narrow gap, and where Nb has about a fifth or more of r²SCAN's highest filled level. \"HSE06, relaxed\" is no single point, but has each structure converged again in HSE06. At each charge DFT relaxed starting structures about the site, and for a full shell that stayed there a learned potential proposed more. The lowest form at the site was taken, which needn't be the lowest in the cell. Where hops were searched, it then settled, step by step, into any lower minimum that it reaches with its electrons kept, either over less than 0.2 eV or, if that minimum is no hop away, by a way no higher than its lowest hop. Values are for the settled form unless they say otherwise. No search was made for single electrons on one or two Nb ions, which r²SCAN may not hold. H was searched throughout one sphere, of radius 3.5 Å about an O, so its forms lie at different places. At +1 it's a hydroxyl. At −1 it was searched as H⁻ on metal, and separately as a hydroxyl beside two electrons that metals trap within 4.2 Å of the H, and a level takes the lower of those in each method unless it says otherwise. That second search mostly began by drawing two metals together as the O between them made way, or by making room for a lone pair on any Sn, Sb or Ge. It had no learned potential, hops or settling, so how fast its form arises is unknown, and charge 0 wasn't started from it. A formation energy has the Fermi level at the conduction edge, counts O from ½O₂ and H from ½H₂ at rest, and has Kumagai and Oba's correction for a charge's images. A level (q/q′) is the Fermi level at which those charges tie. Levels are counted from the same method's conduction edge in the perfect cell, with its atoms at rest, so a negative one is in the gap and a positive one in the band. That edge is at Γ, from a 2×2×2 mesh. Electrons that spread over more than a quarter of the atoms are the band's, and give no value. Atoms' shares and charges, lengths and harmonic wavenumbers are r²SCAN's. A free energy adds the ideal gas and three modes for each atom that comes or goes, and no other change in the film's vibrations or edges. To see whether the glass itself had relaxed, each full shell's form was undone, with any missing O put back in the best of up to 25 holes. A form one hop away wasn't, and may include such a gain. It's the end of one of the lowest few hops, and others may end lower. A metal counts as bonded to O and to H within 2.65 and 2.45 Å for In and 2.65 and 2.35 Å for Nb. A bond to O is broken or made if it passes that by 0.15 Å on both sides. Coordinates are in Å from the O, the vacant site, the H or the middle of two H.", "film's_making": "The film is modelled by 6 cubic and periodic cells of 160 atoms, with no surface and no hydrogen of their own. They're fully oxidised (In at +3, Nb at +5), so no cation dopes them, and they have no carriers. A learned potential cooled each from a melt, at 30 K/ps from 1,900 to 700 K, at no pressure. Its cations began mixed at random, and cells so small can't show whether they would separate. r²SCAN relaxed the cells to zero pressure, though a cube keeps a shear stress, mostly of 1 to 2 GPa, and aged them: it put a vacancy (neutral, and +2) or a proton at each O, or a hydride beside each metal atom, relaxed, undid that and relaxed again, and kept forms that were over 0.04 eV lower with no O–O or metal–metal bond. A wider search can still find lower ones. A sputtered or ALD film isn't made so, and its structure may differ.", "known_errors": "A random sample of defects was repeated, across some tens of amorphous oxides of In or Sn with various other cations. At the same structures, 34 r²SCAN levels differed in VASP by 0.03 eV, and 70 formation energies by 0.05 (root mean squares; 2 and 4% of the gap). From each method's conduction edge, 136 levels lay on average 0.53 eV higher in r²SCAN than in the RPA with G₀W₀'s edge, and 0.38 higher in HSE06 (20 and 14% of G₀W₀'s gap). DD-PBE0's and HISS's differed from the RPA's by 2 and 4% of it (root mean squares), though their gaps are 19 and 23% wider. None of those was a one-electron level, or that of a hydroxyl's own search. At 16 sites in ten oxides with other cations than In, Ga and Zn, about 50% more starts were added to r²SCAN's search for a hydroxyl at −1. Fourteen kept their energy within 0.05 eV. One came out 0.09 eV higher, and one 0.74 lower, which lowers its level by about a third of r²SCAN's gap. The following tests are of the same methods in amorphous In–Ga–Zn oxides. At 34 sites r²SCAN's search was repeated with twice the effort and another seed. Of their 60 forms, 49 kept their energy within 0.05 eV. Seven came out lower, by up to 0.4 eV (about 30% of r²SCAN's gap), and four higher, by up to 0.75. Forms in five compositions were relaxed again in cells eight times as large, in r²SCAN at the lower cutoff and with no new search. Some bare vacancies then gave their electrons to the band, and fell by 0.4 to 1.5 eV (30% of r²SCAN's gap or more), so the small cell can hold forms that a film wouldn't. They were all three neutral ones whose filled level lay within 0.3 eV of the conduction edge, three of 13 from there to 0.7, and seven of nine at +1 within 0.6, but none of 13 deeper forms. With electrons kept at the defect, 39 levels moved by 0.05 eV (root mean square; 4% of that gap), and 81 formation energies by 0.06, but 20 others, in which more than five atoms move over 0.5 Å, by 0.18 (15%). Those tests were made before the hydroxyl was searched at −1. With about twice the starts its energy stayed within 0.05 eV at 17 of 24 sites, fell at six, by up to 0.3 eV (about 25% of r²SCAN's gap), and rose at one, by 0.4. A site then also starts from the whole cell's other minima, which lowered about one in eight, by a median of 0.3 eV and up to 1.2. Others may be missed by as much. In cells eight times as large, 20 forms with two electrons trapped beside one H were relaxed again too. Five of the nine whose filled level lay over r²SCAN's conduction edge or within 0.3 eV of it gave them to the band, but none of 11 deeper ones. With their electrons kept, their levels moved by 0.05 eV (root mean square; 3% of r²SCAN's gap). With the hydroxyl, 13 r²SCAN levels differed in VASP by 0.02 eV (2% of the gap), and 11 lay on average 0.57 eV over the RPA's, HSE06's 0.36 over, DD-PBE0's 0.04 under and HISS's 0.06 over (19, 12, 1 and 2% of G₀W₀'s gap). The correction for images puts its whole charge at the H, which by a model of two point charges lowers its level by about 0.02 eV.", "lab_check": "Nothing that this method gives for defects in this film has been checked against measurements. Against six measured amorphous oxides with Sn or Mg, HSE06's gaps were on average 31% too narrow, and HISS's and DD-PBE0's 12 and 15% off (root mean squares). What follows is of the same method in oxides of In, Ga and Zn alone. We found no measured thermodynamic level or formation energy of this defect in an amorphous film, so those and their trends with composition are unchecked. r²SCAN and HSE06 make H a shallow donor in crystalline ZnO, In₂O₃ and β-Ga₂O₃, as H or muonium is observed to be, while DD-PBE0 and HISS put its (+1/−1) level 0.3 eV under β-Ga₂O₃'s conduction edge. In dense amorphous InGaZnO₄ each method makes the lowest H⁺ stabler than the lowest H⁻ up to the conduction edge, in all eight cells, and in HSE06 no neutral atom was stable at any of 58 sites, as measured carriers and muons imply. A hydroxyl beside two trapped electrons, which was searched after that check, is stabler than the cell's lowest H⁺ at the edge in one of them in DD-PBE0 and HISS, and in none in r²SCAN or HSE06. With no bar set, H⁻'s filled level there (at the 50 or so sites where it stood out from the valence band) was on average 27% shallower in HSE06 than a measured state that grows with H but may be OH's, and 3 to 6% deeper in HISS and DD-PBE0. Five of hydrogen's harmonic wavenumbers in crystalline ZnO and In₂O₃ were 5.3% from measured ones in r²SCAN (root mean square, with the stretches' anharmonicity taken out), which just misses our bar of 5%. HSE06's gap of amorphous InGaZnO₄ is 21% under measured ones, and DD-PBE0's and HISS's are 8 to 9% over.", "cell": {"atoms": "In50 Nb10 O100", "side_Å": 12.84, "film's_density_g/cm³": 6.45}, "site": "cell 2, site 123, an O that was chosen at random, apart from its cell's others", "cell's_gap_eV": {"r²SCAN": 1.8, "HSE06": 2.79, "DD-PBE0": 3.42, "HISS": 3.69, "HSE06, relaxed": 2.84}, "calculated_static_permittivity_in_the_correction": 19.2, "charges": [{"charge": "+1", "starting_structures": "62, of which 11 went to another place or bonding", "hydrogen_is": "a hydroxyl", "hydrogen": [{"nearest_O_Å": 0.97, "next_O_Å": 2.12, "between_those_O_Å": 2.9, "nearest_O's_metals": "In at 2.14 Å (6 O), In at 2.19 Å (6 O), In at 2.49 Å (6 O)", "Bader_charge_e": 0.6}], "from_the_chosen_site_Å": 2.91, "film's_change": {"furthest_move": "O by 0.81 Å", "move_over_0.5_Å": "1 O", "bonds_broken": "1 In–O", "bonds_made": "1 In–O"}, "atoms_within_3.5_Å_xyz": "H 0.00 0.00 0.00; O -0.93 -0.16 0.24; O 1.59 -1.13 -0.83; O -0.34 1.12 -2.22; In -2.22 0.84 -1.13; O 1.58 2.11 -0.15; In -1.17 -0.13 2.42; O 0.58 -1.44 2.42; In 0.82 -0.55 -2.78; In -1.67 -2.41 -0.51; O -0.04 1.79 2.45; O -0.58 -2.11 -2.34; In 3.19 0.39 -0.66; Nb 1.19 2.84 1.51; O 3.13 0.04 1.45; O 0.04 -3.45 0.31; Nb 1.72 -2.98 -0.43; O -2.08 -2.25 1.63", "H's_wavenumbers_cm⁻¹": [3674, 948, 615], "formation_energy_eV": {"r²SCAN": -0.94, "HSE06": -0.79, "DD-PBE0": -0.5, "HISS": -0.45, "HSE06, relaxed": -0.77}, "of_which_the_images'_correction_in_r²SCAN_eV": 0.08, "to_add_for_a_free_energy_eV": {"for its H, against 0.05 bar of H₂": {"100 °C": 0.44}}}, {"charge": "0", "searched_without": "any start from the hydroxyl beside trapped electrons, which with one electron may be a form too, and the lowest", "starting_structures": "2, of which 2 gave electrons to the conduction band", "no_form": "r²SCAN found none here, and the hybrids weren't tried."}, {"charge": "−1", "searched_as": "H⁻ on metal", "starting_structures": "45, of which 5 went to another place or bonding and 11 gave electrons to the conduction band", "hydrogen_is": "H on metal", "hydrogen": [{"nearest_O_Å": 2.483, "its_metals": "In at 1.86 Å (5 O), In at 1.97 Å (6 O)", "Bader_charge_e": -0.45}], "from_the_chosen_site_Å": 2.19, "film's_change": {"furthest_move": "O by 1.28 Å", "move_over_0.5_Å": "1 O", "bonds_broken": "1 In–O", "bonds_made": "1 In–O"}, "atoms_within_3.5_Å_xyz": "H 0.00 0.00 0.00; In 0.52 1.68 -0.59; In 1.00 -1.61 -0.52; O 2.37 0.29 -0.69; O -1.16 0.38 2.25; O -0.93 -2.34 0.58; O -0.75 -1.68 -1.87; O -1.59 2.14 -0.58; In -2.45 -1.36 -0.70; O 1.50 -2.00 1.56; O 0.29 2.46 1.59; O 0.45 1.36 -2.69; In -0.37 -1.78 2.55; In -2.43 1.75 1.27; O -3.38 0.14 0.41; O 2.05 0.63 2.67; Nb 0.25 1.30 3.18", "H's_wavenumbers_cm⁻¹": [1467, 1050, 658], "highest_filled_Kohn–Sham_level_with_over_8%_on_H,_where_near_or_over_the_valence_edge_eV": {"r²SCAN": -1.66, "HSE06": -2.48, "DD-PBE0": -3.11, "HISS": -3.26, "HSE06, relaxed": -2.53}, "formation_energy_eV": {"r²SCAN": 1.11, "HSE06": 0.95, "DD-PBE0": 0.65, "HISS": 0.58, "HSE06, relaxed": 0.93}, "of_which_the_images'_correction_in_r²SCAN_eV": 0.06, "to_add_for_a_free_energy_eV": {"for its H, against 0.05 bar of H₂": {"100 °C": 0.31, "250 °C": 0.43}}}, {"charge": "−1", "searched_as": "a hydroxyl beside two trapped electrons", "starting_structures": "65, of which 27 gave electrons to the conduction band, 12 went to another place or bonding and 8 trapped their charge elsewhere in the film", "hydrogen_is": "a hydroxyl", "hydrogen": [{"nearest_O_Å": 0.992, "next_O_Å": 1.64, "between_those_O_Å": 2.62, "nearest_O's_metals": "In at 2.22 Å (6 O), In at 2.27 Å (7 O), In at 2.32 Å (4 O)", "Bader_charge_e": 0.59}], "trapped_electrons": {"of_the_highest_filled_level": "In with 4 O has 21% (and gains 0.66 e), In with 4 O has 15% (and gains 0.44 e)", "closest_of_those_metals": "In–In at 2.79 Å, against 3.14 in the perfect film"}, "from_the_chosen_site_Å": 3.37, "film's_change": {"furthest_move": "O by 3.70 Å", "move_over_0.5_Å": "4 O", "bonds_broken": "7 In–O", "bonds_made": "4 In–O"}, "atoms_within_3.5_Å_xyz": "H 0.00 0.00 0.00; O 0.26 -0.21 -0.93; O -0.65 0.51 1.42; In -1.69 1.88 0.17; In 0.69 -2.02 1.46; O 0.81 2.43 0.45; In 1.17 1.68 -1.68; In -1.67 -1.21 -1.75; Nb 0.97 1.32 2.15; O -2.71 0.21 -0.59; O -0.96 2.12 -1.77; In 1.81 -1.72 -1.62; O 2.49 -1.74 0.46; O -1.36 -2.28 1.60; O 0.99 -0.50 2.90; O 0.54 -3.10 -0.46; O 2.76 0.94 1.50; O 2.98 0.26 -1.71; O 0.06 -1.78 -2.98", "H's_wavenumbers_cm⁻¹": [3101, 1108, 992], "trapped_electrons'_Kohn–Sham_level_eV": {"r²SCAN": -0.92, "HSE06": -1.49, "DD-PBE0": -2.1, "HISS": -2.01, "HSE06, relaxed": -1.5}, "formation_energy_eV": {"r²SCAN": 0.71, "HSE06": 0.53, "DD-PBE0": 0.23, "HISS": 0.31, "HSE06, relaxed": 0.48}, "of_which_the_images'_correction_in_r²SCAN_eV": 0.06, "to_add_for_a_free_energy_eV": {"for its H, against 0.05 bar of H₂": {"100 °C": 0.44}}, "relaxed_at_+1,_in_r²SCAN_at_the_lower_cutoff": {"over_the_form_given_at_+1_eV": 1.75, "film's_furthest_atom_from_its_first_place_Å": 3.41}}], "level_(+1/−1)_from_the_conduction_edge_eV": {"r²SCAN": 0.82, "HSE06": 0.66, "DD-PBE0": 0.37, "HISS": 0.38, "HSE06, relaxed": 0.62}, "that_level_with_each_form_at_−1_eV": {"searched as H⁻ on metal": {"r²SCAN": 1.03, "HSE06": 0.87, "DD-PBE0": 0.58, "HISS": 0.51, "HSE06, relaxed": 0.85}, "searched as a hydroxyl beside two trapped electrons": {"r²SCAN": 0.82, "HSE06": 0.66, "DD-PBE0": 0.37, "HISS": 0.38, "HSE06, relaxed": 0.62}}, "stable_charge_at_the_conduction_edge,_before_any_hop": {"r²SCAN": "+1", "HSE06": "+1", "DD-PBE0": "+1", "HISS": "+1", "HSE06, relaxed": "+1"}, "those_methods_agree_on_it": true, "notes": ["In the second form at −1, the film doesn't go back once the defect is undone, but in r²SCAN stays 1.21 eV over where it began."], "note_on_the_runs": "A run of rough relaxations has up to four, with the time of all and the steps of the longest.", "run_times": ["rough r²SCAN relaxations of a search, in our DFT code, 53 runs (160 to 161 atoms): 80 to 2,403 s each on 4 vCPUs (AMD EPYC, Intel Xeon).", "relaxations with a learned potential, and not DFT, 2 runs (161 atoms): 3 to 9 s each on one shared H100.", "r²SCAN relaxation and single point, in our DFT code, 6 runs (160 to 161 atoms): 201 to 568 s each on 8 vCPUs (AMD EPYC, Intel Xeon).", "single points in HSE06, DD-PBE0, HISS, with the search for lower states, in our DFT code, 4 runs (160 to 161 atoms): 999 to 1,817 s each on 16 vCPUs (AMD EPYC, Intel Xeon).", "HSE06 relaxation and single point, in our DFT code, 4 runs (160 to 161 atoms): 510 to 811 s each on 16 vCPUs (AMD EPYC, Intel Xeon).", "r²SCAN force constants by finite differences, in our DFT code, 3 runs (161 atoms): 520 to 1,089 s each on 8 vCPUs (AMD EPYC, Intel Xeon).", "the molecule H₂ in each method, in our DFT code (2 atoms): 97 s on 8 vCPUs (AMD EPYC).", "single points in r²SCAN, HSE06, DD-PBE0, HISS, with the search for lower states, in our DFT code (160 atoms): 2,456 s on 32 vCPUs (AMD EPYC).", "single points in HSE06, with the search for lower states, in our DFT code (160 atoms): 43 s on one H100."]}